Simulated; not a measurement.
{"formula": "LaRhO3", "space_group": "Pnma", "property": "relaxed structure and ground state", "method": {"name": "AM05", "program": "VASP 6.6.1", "in_general": "The crystal is relaxed with density functional theory in VASP, a plane-wave PAW code, using AM05, a GGA functional, with spin. DFT starts from a learned potential's guess (PET-MAD or PET-OMat) where that lies near the starting structure, and from the starting structure too where the guess goes far. A few collinear magnetic orders are tried wherever a moment survives, and the relaxation keeps the starting symmetry unless such an order lowers it. All this is at 0 K, for perfectly ordered crystals, without zero-point energy, spin–orbit coupling, a Hubbard U or long-range dispersion forces. VASP gives the energies, forces and stresses, and our own optimiser moves the atoms and the cell, with the stress corrected for the finite cutoff."}, "values": {"volume_Å3_per_atom": 12.27, "density_g_per_cm3": 7.85, "band_gap_eV": 0.54, "least_direct_gap_eV": 0.55, "magnetic_order": "none"}, "structure": {"cell": {"a": 5.771, "b": 7.829, "c": 5.429}, "sites": [["La", "4c", 0.0694, 0.25, 0.4801], ["Rh", "4a", 0, 0, 0], ["O", "4c", 0.4751, 0.25, 0.6001], ["O", "8d", 0.1991, 0.55, 0.6909]], "relaxed_in": "AM05", "starting_structure": "a measured one from the Crystallography Open Database", "before_relaxation": {"space_group": "Pnma", "cell": {"a": 5.7, "b": 7.897, "c": 5.524}, "sites": [["La", "4c", 0.057, 0.25, 0.486], ["Rh", "4a", 0, 0, 0], ["O", "4c", 0.4796, 0.25, 0.5918], ["O", "8d", 0.2022, 0.5475, 0.697]]}}, "measured": ["Measured at 294 K: a = 5.700 Å, b = 7.897 Å and c = 5.524 Å (Macquart et al., Crystal Growth & Design, 2006; COD 4511446). The relaxed volume is 1.4% smaller. In the measured cell, the relaxed fractional coordinates put every atom within 0.08 Å of its measured place."], "notes_on_the_results": {"notes": ["Relaxed LaRhO₃: space group Pnma, 20 atoms in the primitive cell, 12.27 Å³ per atom, 7.85 g/cm³", "Neighbours: La has 8 O at 2.34 to 2.72 Å [1 more O at 3.20 Å]. Rh has 6 O (2 at 2.04, 2 at 2.06 and 2 at 2.07 Å) [RhO₆ octahedron]. O1 has 2 Rh at 2.04 Å (148° apart) and 2 La at 2.34 and 2.43 Å. O2 has 2 Rh at 2.06 and 2.07 Å (147° apart) and 3 La (1 at 2.39, 1 at 2.59 and 1 at 2.72 Å). The shortest La–Rh distance is 3.17 Å, La–La 3.82 Å and Rh–Rh 3.91 Å.", "Elemental O couldn't be calculated in AM05, so there is no formation energy.", "Magnetism: no moments survive from a start with parallel spins.", "Band gap (AM05): 0.54 eV, indirect, from Γ to a point near k = (0, 0.33, 0). At their nearest, the two edges' k-points lie 0.27 Å⁻¹ apart. The least direct gap is 0.55 eV, at Γ. Here k is in the reciprocal axes of the conventional cell."]}, "run_times": {"this_calculation": ["VASP, AM05 single point, 3 runs (20 atoms): from 84 s (24 k-points, spin-polarised, light settings) to 2.5 min (128 k-points) on 32 vCPUs (AMD EPYC), summing to 5.6 min.", "The learned potential PET-OMat, finite-difference Hessian to precondition DFT's relaxation (20 atoms): 10 s on 4 vCPUs (AMD EPYC).", "VASP, AM05 relaxation (20 atoms, 36 k-points, 4 steps): 2.7 min on 32 vCPUs (Intel Xeon).", "VASP, AM05 single point with band energies (20 atoms, 90 k-points, bands at 128 k-points): 6.8 min on 32 vCPUs (Intel Xeon).", "Together these used 8.1 vCPU-hours."]}}